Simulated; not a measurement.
{"formula": "AgCd2GaSe4", "space_group": "I-42m", "property": "point defect", "of": {"defect": "Ag vacancy"}, "method": {"name": "HSE06 supercell at one k-point, with the atoms held where r²SCAN+rVV10 left them after a search in PBEsol, and corrected for its size", "program": "VASP 6.6.1, with our DFT code for the band gap and the permittivities, and pydefect 0.10.1 for the correction", "known_error": "This sort of defect wasn't checked systematically, but donors' levels deeper than 0.1 eV were 0.3 eV from measured ones on average, and anion vacancies' 0.5 eV."}, "notes": ["Charges from +1 to −1 were calculated, in a supercell of 48 atoms whose images lie 11.2 Å apart. There, at one mean-value k-point, away from Γ, VASP relaxed eight defect structures with PBEsol, and then, with r²SCAN+rVV10, the best at each charge that the defect held. A relaxation stops, often at its first step in the second functional, once it is predicted to gain under 4 meV more in the first or 8 meV in the second, and that gain is counted. One that runs out of steps may have up to 50 meV left. The size correction (after Kumagai and Oba) uses a static permittivity of 10.1 to 10.2 by axis.", "A shallow level's depth isn't the hybrid's own, since the model takes its mass and permittivity from the study in r²SCAN.", "The remaining notes are on the crystal's structure and ground state.", "r²SCAN+rVV10 puts Cu's and Ag's filled d levels too high, so such a compound's gap is typically 0.6 to 1.1 eV too narrow, and can close."], "caution": "Some of these results are doubtful; see the notes after them.", "structure": {"cell": {"a": 6.053, "c": 11.533}, "sites": [["Ag", "2a", 0, 0, 0], ["Cd", "4d", 0, 0.5, 0.25], ["Ga", "2b", 0, 0, 0.5], ["Se", "8i", 0.2334, 0.2334, 0.383]], "relaxed_in": "r²SCAN+rVV10", "starting_structure": "a calculated one from the Alexandria database"}, "values": {"host_band_gap_eV": 1.44, "stable_charges": [0, -1], "transition_levels": [{"charges": "0/-1", "above_valence_band_eV": 0.07, "below_conduction_band_eV": 1.38, "kind": "shallow acceptor"}]}, "ground_state": {"method": "r²SCAN+rVV10", "program": "our DFT code", "energy_above_hull_meV_per_atom": 2, "magnetic_order": "none"}, "notes_on_the_results": {"notes": ["VASP then ran HSE06 on three of the defect's structures and on the perfect cell, with the atoms held. Those are the states that were stable in r²SCAN or might become so, and the hybrid hasn't tested any other charge. The valence-band top is the perfect cell's highest level, moved by r²SCAN's step from its k-point to the true top, and the gap of 1.4 eV is HSE06's by our DFT code.", "As the Fermi level rises through the gap, the defect's charge goes from 0 to −1. (0/−1) is shallow: no deeper state of its hole was found, and a hydrogen-like model with a calculated band mass of 0.5 free-electron masses binds it by roughly 0.065 eV. No positive state was found to be stable in the gap (though the crossing (+1/−1) lies only 0.02 eV inside the valence band).", "Counting from the valence-band top, the study from r²SCAN+rVV10's energies, in the same gap, has (0/−1) shallow, about 0.065 eV from the valence-band top by a hydrogen-like model.", "At a charge of −1, its 4 nearest Se (at first 2.65 Å away) move about 0.15 Å inwards.", "In HSE06 some of the charge is in a band at a charge of 0, so that state is left out.", "These further numbers aren't settled. A state at a charge of 0 isn't counted, since some of the charge is in a band. If it is counted, then by HSE06's own states, at +1, 0 and −1, (0/−1) lies 0.02 eV above the valence-band top. The energy of so spread a hole depends on the cell. At its one k-point, the perfect crystal's highest filled level lies 0.20 eV below the valence-band top, and the hole gains up to 0.10 eV by exchange with itself."]}, "run_times": {"this_property": ["Our DFT code, r²SCAN single point, 2 runs (8 atoms): 9 s (75 k-points) and 14 s (200 k-points) on 4 vCPUs (AMD EPYC).", "Our DFT code, r²SCAN single point with band energies, 3 runs (8 atoms, 5×5×5 k-mesh): from 10 s (bands at 3 k-points) to 25 s (bands at 70 k-points) on 4 vCPUs (AMD EPYC), summing to 47 s.", "Our DFT code, HSE06 single point with band energies (8 atoms, 75 k-points, bands at 1 k-point): 47 s on 16 vCPUs (AMD EPYC).", "Our DFT code, r²SCAN DFPT Γ-point phonons, permittivity and Born charges with their ground state (8 atoms, 5×5×5 k-mesh, further k-points of its own for the field's response): 67 s on 16 vCPUs (AMD EPYC).", "pydefect, finite-size charge corrections, 9 runs: 2 to 3 s each on 4 vCPUs (AMD EPYC), summing to 22 s.", "Its runs, timed or not, include those on the perfect crystal, and the semilocal search for the defect's structures."]}}